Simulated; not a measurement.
{"formula": "Ca2Ni3PdP4", "space_group": "P-4m2", "property": "optical response and colour of a metal", "method": {"name": "r²SCAN", "program": "dft", "known_error": "In our tests on 21 metals, its reflectance near 633 nm missed the measured one by 4 percentage points in the median, but by 19 to 28 in copper, TiN and AuAl₂, and in an earlier test by 38 in VN."}, "notes": ["The spectrum is that of independent particles, without local fields or spin–orbit coupling. The free electrons' damping isn't calculated, but taken as 0.1 eV. The transitions between bands are smeared by 0.1 eV, and their lifetimes, which would smooth peaks and dips, are left out.", "A reflectance is a flat surface's at normal incidence, and the colour is that of its mirror reflection in daylight. They and ε are means over polarisations. The film is free-standing and has that mean ε, and the sunlight is AM1.5G. The sphere is far smaller than the wavelength, and a value for a range is a mean over photon energy. The dip is the lowest clear local minimum from 390 to 750 nm, and its place is only rough.", "The lowest plasmon is taken as the first energy at which ε₁ rises through zero with an ε₂ under 2, or under 5 if that zero is sharp. The strongest peak of energy loss can lie far higher. Over 8 eV ε₁ often grazes zero, so the plasmon can be many eV wide, and another zero could have counted. Its energy hasn't been tested against measurement."], "values": {"unscreened_plasma_energy_of_free_electrons_eV": 3.87, "least_unscreened_plasma_energy_over_polarisations_eV": 2.98, "polarisation_of_plasmon_and_onset": "across c", "lowest_plasmon_eV": 17.91, "interband_onset_eV": null, "reflectance_percent": {"450 nm": 36, "550 nm": 53, "633 nm": 59, "650 nm": 59}, "permittivity_at_633_nm": {"ε1": -6.6, "ε2": 13}, "dip_in_reflectance": {"wavelength_nm": 410, "reflectance_percent": 31}, "interband_ε2": {"0.5 eV": 48, "0.75 eV": 37, "1 eV": 38, "1.25 eV": 25, "1.5 eV": 21, "2 eV": 12, "3 eV": 7.0, "5 eV": 7.6}, "plasmonic_quality_−ε1/ε2_at_633_nm": 0.5, "colour_CIELAB": {"L*": 78, "a*": 0, "b*": 18, "C*": 18}, "sunlight_absorbed_by_an_opaque_piece_percent": 42, "daylight_through_a_10_nm_film_percent": 40, "width_of_hyperbolic_range_eV": 0.0, "absorption_of_a_small_sphere_in_water_um2_per_um3": {"400 to 700 nm": 26, "700 to 1350 nm": 5.9}, "mean_interband_ε2_from_800_to_2500_nm": 33}, "structure": {"cell": {"a": 4.01, "c": 9.306}, "sites": [["Ca", "2g", 0, 0.5, 0.2582], ["Ni", "1a", 0, 0, 0], ["Ni", "2g", 0, 0.5, 0.6137], ["Pd", "1b", 0.5, 0.5, 0], ["P", "1c", 0.5, 0.5, 0.5], ["P", "1d", 0, 0, 0.5], ["P", "2g", 0, 0.5, 0.8565]], "relaxed_in": "r²SCAN", "starting_structure": "a calculated one from the Alexandria database"}, "ground_state": {"method": "r²SCAN", "program": "dft", "energy_above_hull_meV_per_atom": 56, "magnetic_order": "none"}, "notes_on_the_results": {"notes": ["The free electrons' plasma energy is 3.87 eV (4.2 across c and 3.0 along c). The plasmon is given for light polarised across c, where the crystal conducts best. That polarisation's ε₁ first rises through zero at 2.72 eV, but with an ε₂ of 8.3 that is too damped to count as a plasmon. The lowest zero that is sharp, or has little loss, is the plasmon at 17.91 eV.", "Up to 8 eV, the mean ε₂ of the transitions between bands has a local peak of 8.4 at 5.3 eV. For light polarised across c, the ε₂ of the transitions between bands is already over 1 at 0.3 eV, the lowest energy that is looked at, so no onset is given. A clear window, in which it stays under 1 just above the plasmon, is looked for only where the plasmon lies under 5 eV.", "At 633 nm, by axis, ε is −4.7 + 13i across c and −11 + 13i along c. Depending on the polarisation, it reflects 55% across c and 67% along c, a contrast of 11 points by the unrounded values.", "Between 0.5 and 5 eV, a small sphere of it in water absorbs with its most prominent peak at 2.48 eV, where its cross-section for each volume is 34 μm² per μm³ and ε is −2.6 + 5.6i for the polarisation that absorbs most. By 5 eV that cross-section has risen further, to 44. The sphere's plasmon needs ε₁ near −3.5 and a small ε₂.", "From 6.21 eV to 7.05 eV, ε₁ is negative for one polarisation and positive for another, and that is the widest of several such stretches. But to count as hyperbolic it has to be larger in size than ε₂ in both, and no such range is 0.05 eV wide. Within that stretch it comes nearest at 6.44 eV, where ε is −0.87 + 6.4i across c and 1.0 + 4.9i along c."]}, "run_times": {"this_property": ["r²SCAN single point with independent-particle optics (10 atoms, 384 k-points, 192-point k-mesh for the optics, 134 bands, k·p interpolation between the k-points): 78 s on 4 vCPUs (AMD EPYC)."]}}